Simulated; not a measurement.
{"subject": "A step of wet etching: the Hf–N bond of Hf(NH₂)₃–NHHf(NH₂)₃, attacked in water by water, with 3 further water molecules", "context": "The cluster is a free molecule that stands for one site of a nitrogen-rich nitride of Hf, with no lattice to hold it. A metal starts with at most four neighbours here, fewer than it has in many solids, and so may react far more easily than its film. Its levels include its uptake of water, which is taken to be fast, so they aren't like for like with a nonmetal's. It can take up only the case's own few waters, which it shares with any second metal, so it may still have too few. The etchant is met in rinses and every aqueous bath. Clusters and etchants are crossed systematically, so this needn't be a workable etch, and one step's rate isn't a film's etch rate.", "cluster_smiles": "[NH2][Hf]([NH2])([NH2])[NH:2][Hf:1]([NH2])([NH2])[NH2]", "etchant_smiles": "[OH2:3]", "numbered_atoms": "1 is the centre, 2 leaves it, and 3 or an atom like it attacks. Protons on N, O, S and halogens are free to move, so the names are of the starting forms.", "total_charge": 0, "method": {"search": "A learned potential (OrbMol-v2), with a correction for the solvent that we fitted to DFT, searched at random for the complexes, intermediates and saddles, with protons passing directly or by way of the other molecules. It kept only paths on which the named etchant breaks the named bond, though a water may bind the centre too, and which leave the cluster's other bonds whole. So an attack by another of the molecules, on another bond or on a capping group may be faster. It also left out structures with a further bridge to a metal, which can be much lower. Most of that search ran on a quicker network that we taught to copy the potential, which then refined the lowest. A second search tried more of the waters on each metal, and other ways of sharing them and their protons, at the minima and saddles of the likelier paths, and a third did so again at those that then seemed to decide the barrier. DFT converged those that seemed clearly lower, and ωB97M-V chose among them. B3LYP-D4 binds each of a metal's ligands about 10 kJ/mol more weakly than ωB97M-V. That, and its liking for H₃O⁺, were then allowed for in choosing those forms, the paths and the side wells. All structures are closed shells, so no path by way of radicals, or of the solid's own electrons and holes, was searched.", "structures_and_vibrations": "B3LYP-D4 in PySCF, in a C-PCM continuum of water with SMD's radii (but at least 2 Å for metals), then converged the lowest candidates, followed each saddle downhill to both its ends by relaxations in short steps, and gave the vibrations, by differences of its forces. Its basis is def2-SVP on H to F, and def2-TZVP on heavier atoms without the main groups' f functions, with diffuse functions on N, chalcogens and halogens. Every structure, vibration and energy here is from DFT or beyond. ", "energies": "Final energies are single points by PySCF, in the def2-TZVPD basis with density fitting, in SMD's continuum of water at 25 °C, with SMD18's radii for Br and I and at least 2 Å for each metal. Elements past Kr have def2's scalar-relativistic core potentials, and there is no other relativity, no spin–orbit coupling and no counterpoise correction. The second continuum is C-PCM, with 1.2 times the van der Waals radii (1.32 Å for H, and at least 2.4 Å for metals) and no surface tensions. The values in a vacuum are on the same structures. There most ions with two or more negative charges don't bind their last electrons, which only the basis holds in. CCSD(T) is a composite estimate of its basis limit in a vacuum, with ωB97M-V's solvation energy added: Hartree–Fock in quadruple zeta, MP2's correlation extrapolated from triple and quadruple zeta (both by PySCF), and Psi4's DLPNO-CCSD(T) less its local MP2 in triple zeta, with its normal cut-offs, but for a tight one on pairs and looser ones on triples. The bases are jun-cc-pV(n+d)Z for H, B to F and Al to Cl, cc-pwCVnZ for the d block, and aug-cc-pwCVnZ less its highest diffuse shell for the heavier p block, with core potentials from Cu on. The d block's outer cores and the heavier p block's d shells are correlated, and other cores are frozen. On 14 small reactions of ours, the local approximation was 0.014 eV (0.6% of their mean size) from canonical CCSD(T) on average, and at most 0.04 eV (3%), and bound every complex a little too weakly.", "charges_and_bond_orders": "Charges, Wiberg's bond orders (both in intrinsic atomic orbitals) and frontier levels are ωB97M-V's in SMD. Atoms are numbered by their lines in that point's own structure, and angles are in degrees.", "free_energies": "A free energy adds to each method's energy the zero-point and thermal terms of a rigid rotor and harmonic oscillator, with Grimme's free-rotor entropy for soft modes, at 1 mol/L. Each state is the lowest arrangement that was found for it, with no symmetry number or entropy of conformers, so values are for one bond. Changes of conformer and of hydrogen bonds, the moves of protons away from an intermediate's centre or within the reactants' and products' complexes, and a metal's uptake of water are all taken to be fast.", "barriers_and_rates": "The barrier is the largest rise in free energy along the path, from the separate reactants, their complex, or any intermediate that is reached before that rise's top. B3LYP-D4, with estimated thermal terms, judges which minima off the path are so reached. But where such a minimum seemed deep enough to raise the barrier, and its way in lay within about 30 kJ/mol of that top, ωB97M-V at 25 °C settles it for all methods. Every method's barrier is along the path that is lowest by ωB97M-V, which needn't be its own lowest. Rates are Eyring's, with no tunnelling or recrossing. The continuum is that of pure water at 25 °C at every temperature, which is a rough stand-in for a hot or concentrated bath, and its own entropy is counted in the energy. Bringing molecules together costs a gas's entropy here, so a barrier from the separate reactants probably grows too fast with temperature, by roughly 15 kJ/mol in 100 K, and these rates give no reliable activation energy."}, "known_errors": "These calculations missed their check against measurements, in every method. On 31 measured rates of molecules in water, ωB97M-V's barriers are 13 kJ/mol (17%) off on average, which is over a hundredfold in rate. It orders 49 of 53 clearly different pairs of molecules' rates rightly, but its differences are about as far off as the measured ones are large. Against 19 etch rates of Si, Ge and their compounds, each taken as one site's barrier, it's 27 kJ/mol (30%) off, and orders only 16 of 21 clear pairs rightly, so it doesn't predict selectivities. Its 22 activation energies are 30 kJ/mol (51%) too low on average. No molecule tested an oxidation, fluoride's attack on Si, or any bond of Si or Ge but Si–O, and nothing tested HfO₂, ZrO₂, a low-k film or any III–V compound but AlN. For metals, ωB97M-V's barriers are 15 kJ/mol (29%) too low on average for eight exchanges on dissolved Al and Ga. Against nine etch rates of metals' oxides they are 44 (54%) too low, and order only 8 of 14 clear pairs rightly. In our own tests, three new searches in place of the one, with an earlier and less thorough way of following them up, moved 102 barriers by 4 kJ/mol (6%) on average, 13 of them by over 10, and by at most 26. Converging and vibrating the structures again in a triple-zeta basis on every atom moved 21 smaller cases' barriers by 1.2 kJ/mol (1.4%) on average, and by at most 4. The forces leave out the grid's response. Adding it, on a finer grid, moved 34 structures' free energies by 0.3 kJ/mol on average (0.4% of a typical barrier), and by at most 3.", "separate_reactants": {"about": "The zero of every level is the cluster alone at 1 mol/L, and the etchant together with its waters at 13.8 mol/L, which is pure water's 55.3 shared among such clusters, each in the continuum. Its metal has taken up no more water there, so the other levels include any that it then binds.", "cluster": {"centre": "Hf6", "centre's_charge": 1.6, "centre's_neighbours": [{"atoms": "Hf6–N5", "group": "NH(Hf), which leaves", "length_ang": 2.068, "bond_order": 0.91, "charge": -1.07, "hydrogen_bonds_accepted": 0}, {"atoms": "Hf6–N7", "group": "NH₂", "length_ang": 2.078, "bond_order": 0.91, "charge": -1.01, "hydrogen_bonds_accepted": 0, "angle_from_the_leaving_atom": 111}, {"atoms": "Hf6–N8", "group": "NH₂", "length_ang": 2.075, "bond_order": 0.92, "charge": -1.01, "hydrogen_bonds_accepted": 0, "angle_from_the_leaving_atom": 110}, {"atoms": "Hf6–N9", "group": "NH₂", "length_ang": 2.07, "bond_order": 0.95, "charge": -1.0, "hydrogen_bonds_accepted": 0, "angle_from_the_leaving_atom": 111}], "highest_filled_eV": -8.891, "lowest_empty_eV": 0.683}, "etchant_with_its_waters": {"molecules": "4 H₂O", "highest_filled_eV": -11.552}}, "mechanism": "hydrolysis, in which the metal's uptake of water isn't counted as a step of its own", "lowest_path_found": [{"point": "the reactants' complex", "molecules": "Hf₂H₂₁N₇O₄", "free_energy_at_25_C_kJ_per_mol": {"ωB97M-V": -399.7, "PBE0-D3(BJ)": -377.5, "r²SCAN-D4": -402.1, "LC-ωPBE-D3(BJ)": -421.8, "ωB97M-V in C-PCM": -377.2}, "energy_without_thermal_terms_by_ωB97M-V_kJ_per_mol": -502.9, "centre": "Hf6", "centre's_charge": 1.49, "centre's_neighbours": [{"atoms": "Hf6–N5", "group": "NH₂(Hf), which leaves", "length_ang": 2.33, "bond_order": 0.41, "charge": -0.96, "hydrogen_bonds_accepted": 0}, {"atoms": "Hf6–N7", "group": "NH₃", "length_ang": 2.43, "bond_order": 0.31, "charge": -0.81, "hydrogen_bonds_accepted": 0, "angle_from_the_leaving_atom": 77}, {"atoms": "Hf6–N8", "group": "NH₃", "length_ang": 2.539, "bond_order": 0.23, "charge": -0.82, "hydrogen_bonds_accepted": 0, "angle_from_the_leaving_atom": 81}, {"atoms": "Hf6–N9", "group": "NH₂", "length_ang": 2.123, "bond_order": 0.83, "charge": -1.02, "hydrogen_bonds_accepted": 0, "angle_from_the_leaving_atom": 94}, {"atoms": "Hf6–O11", "group": "O", "length_ang": 1.894, "bond_order": 1.39, "charge": -1.01, "hydrogen_bonds_accepted": 1, "angle_from_the_leaving_atom": 96}, {"atoms": "Hf6–O13", "group": "OH", "length_ang": 2.093, "bond_order": 0.69, "charge": -0.94, "hydrogen_bonds_accepted": 0, "angle_from_the_leaving_atom": 156}]}, {"point": "saddle 1", "what": "Between the two ends of its descents, Hf6–N5 breaks.", "unstable_mode_per_cm": "65i", "that_mode_mostly_changes": ["N5–Hf6"], "free_energy_at_25_C_kJ_per_mol": {"ωB97M-V": -344.8, "PBE0-D3(BJ)": -329.9, "r²SCAN-D4": -358.0, "LC-ωPBE-D3(BJ)": -364.6, "ωB97M-V in C-PCM": -312.9}, "energy_without_thermal_terms_by_ωB97M-V_kJ_per_mol": -448.5, "centre": "Hf6", "centre's_charge": 1.57, "centre's_neighbours": [{"atoms": "Hf6–N5", "group": "NH₂(Hf), which leaves", "length_ang": 3.585, "bond_order": 0.05, "charge": -0.99, "hydrogen_bonds_accepted": 0}, {"atoms": "Hf6–N7", "group": "NH₃", "length_ang": 2.389, "bond_order": 0.34, "charge": -0.8, "hydrogen_bonds_accepted": 0, "angle_from_the_leaving_atom": 64}, {"atoms": "Hf6–N8", "group": "NH₃", "length_ang": 2.374, "bond_order": 0.34, "charge": -0.81, "hydrogen_bonds_accepted": 0, "angle_from_the_leaving_atom": 66}, {"atoms": "Hf6–N9", "group": "NH₂", "length_ang": 2.168, "bond_order": 0.67, "charge": -1.01, "hydrogen_bonds_accepted": 1, "angle_from_the_leaving_atom": 96}, {"atoms": "Hf6–O11", "group": "O", "length_ang": 1.866, "bond_order": 1.51, "charge": -1.02, "hydrogen_bonds_accepted": 0, "angle_from_the_leaving_atom": 158}, {"atoms": "Hf6–O13", "group": "OH", "length_ang": 2.014, "bond_order": 0.86, "charge": -0.92, "hydrogen_bonds_accepted": 0, "angle_from_the_leaving_atom": 75}]}, {"point": "the products' complex", "molecules": "HfH₁₂N₄O₂ + HfH₉N₃O₂", "free_energy_at_25_C_kJ_per_mol": {"ωB97M-V": -353.2, "PBE0-D3(BJ)": -340.0, "r²SCAN-D4": -366.6, "LC-ωPBE-D3(BJ)": -373.2, "ωB97M-V in C-PCM": -323.9}, "energy_without_thermal_terms_by_ωB97M-V_kJ_per_mol": -458.7, "centre": "Hf6", "centre's_charge": 1.58, "centre's_neighbours": [{"atoms": "Hf6–N5", "group": "NH₃(Hf), which leaves", "length_ang": 6.195, "bond_order": 0, "charge": -0.8, "hydrogen_bonds_accepted": 0}, {"atoms": "Hf6–N7", "group": "NH₃", "length_ang": 2.322, "bond_order": 0.4, "charge": -0.81, "hydrogen_bonds_accepted": 0}, {"atoms": "Hf6–N8", "group": "NH₃", "length_ang": 2.354, "bond_order": 0.37, "charge": -0.79, "hydrogen_bonds_accepted": 0}, {"atoms": "Hf6–N9", "group": "NH₂", "length_ang": 2.172, "bond_order": 0.63, "charge": -1.05, "hydrogen_bonds_accepted": 1}, {"atoms": "Hf6–O11", "group": "O", "length_ang": 1.872, "bond_order": 1.5, "charge": -1.03, "hydrogen_bonds_accepted": 0}, {"atoms": "Hf6–O13", "group": "OH", "length_ang": 2.027, "bond_order": 0.81, "charge": -0.93, "hydrogen_bonds_accepted": 0}]}], "barrier": {"at_25_C_kJ_per_mol": {"ωB97M-V": 54.9, "PBE0-D3(BJ)": 47.6, "r²SCAN-D4": 44.2, "LC-ωPBE-D3(BJ)": 57.3, "ωB97M-V in C-PCM": 64.3}, "range_over_the_methods_kJ_per_mol": 20.1, "that_range_as_percent_of_ωB97M-V's_barrier": 37, "by_ωB97M-V_it_runs": "from the reactants' complex to saddle 1", "its_parts_by_ωB97M-V_kJ_per_mol": {"energy_in_a_vacuum": 152.4, "the_continuum": -97.9, "zero_point_energy": 0.2, "thermal_enthalpy": -2.6, "minus_T_times_entropy": 2.9}, "the_same_rise_by_the_structures'_B3LYP-D4_kJ_per_mol": 39.2}, "rates": [{"celsius": 25, "barrier_by_ωB97M-V_kJ_per_mol": 54.9, "log10_of_the_rate_per_second_in_pure_water": {"ωB97M-V": 3.2, "PBE0-D3(BJ)": 4.5, "r²SCAN-D4": 5.1, "LC-ωPBE-D3(BJ)": 2.8, "ωB97M-V in C-PCM": 1.5}}, {"celsius": 80, "barrier_by_ωB97M-V_kJ_per_mol": 55.6, "log10_of_the_rate_per_second_in_pure_water": {"ωB97M-V": 4.6, "PBE0-D3(BJ)": 5.7, "r²SCAN-D4": 6.2, "LC-ωPBE-D3(BJ)": 4.3, "ωB97M-V in C-PCM": 3.2}}, {"celsius": 160, "barrier_by_ωB97M-V_kJ_per_mol": 57.0, "log10_of_the_rate_per_second_in_pure_water": {"ωB97M-V": 6.1, "PBE0-D3(BJ)": 7.0, "r²SCAN-D4": 7.4, "LC-ωPBE-D3(BJ)": 5.8, "ωB97M-V in C-PCM": 4.9}}], "net_reaction": {"about": "That bond's reaction with the neutral reagent, between separate molecules in the continuum with no explicit water, each at 1 mol/L but for water, which is pure. Against eight measured equilibria, ωB97M-V's net reactions are 28 kJ/mol (109%) too favourable for the four in which HF replaces a borate's OH, and 6 (47%) off on average for the rest.", "smiles": "O + [NH2][Hf]([NH2])([NH2])[NH][Hf]([NH2])([NH2])[NH2] >> [NH2][Hf]([NH2])([NH2])[NH2] + [NH2][Hf]([NH2])([NH2])[OH]", "free_energy_at_25_C_kJ_per_mol": {"ωB97M-V": -61.2, "PBE0-D3(BJ)": -57.2, "r²SCAN-D4": -60.3, "LC-ωPBE-D3(BJ)": -61.9, "CCSD(T)": -56.2, "ωB97M-V in C-PCM": -59.7}, "energy_without_thermal_terms_by_ωB97M-V_kJ_per_mol": -36.9}, "starts_in_the_search": 12542, "series": ["M(NH₂)₃–NHM(NH₂)₃, in which what changes is the element M", "Hf(NH₂)₃–NHHf(NH₂)₃ with each etchant"], "structures_ang": {"the separate cluster": ["N -1.636 -1.747 -0.387", "Hf -1.432 -0.371 1.144", "N -0.614 -1.346 2.783", "N -3.282 0.423 1.657", "N -0.098 1.051 0.463", "Hf 1.358 0.716 -0.966", "N 2.168 -1.188 -0.769", "N 0.540 0.934 -2.861", "N 2.884 2.105 -0.796", "H -1.476 -2.754 -0.355", "H -1.847 -1.484 -1.351", "H 0.381 -1.440 2.992", "H -1.143 -1.744 3.560", "H -3.407 1.201 2.308", "H -4.195 0.182 1.270", "H -0.136 1.984 0.888", "H 3.156 -1.442 -0.781", "H 1.620 -2.030 -0.587", "H 0.810 0.411 -3.695", "H -0.271 1.509 -3.093", "H 3.250 2.737 -1.508", "H 3.370 2.293 0.083"], "the reactants' complex": ["N 2.774 0.317 -0.707", "Hf 1.092 -1.530 -0.424", "N 2.989 -2.780 0.321", "N 1.429 -0.688 1.750", "N -0.283 0.153 -0.953", "Hf -1.396 1.563 0.531", "N -2.138 -0.640 1.238", "N -3.260 1.196 -1.154", "N -1.111 3.292 -0.667", "O 1.590 -2.149 -2.313", "O 0.048 1.768 1.740", "O -0.256 -2.732 0.084", "O -2.975 2.168 1.764", "H 3.712 0.103 -0.357", "H 2.890 0.568 -1.693", "H 3.871 -2.261 0.273", "H 3.118 -3.615 -0.257", "H 2.405 -0.531 2.011", "H 0.938 0.238 1.827", "H 0.182 0.800 -1.596", "H -2.094 -0.697 2.259", "H -3.113 -0.830 0.992", "H -3.800 0.338 -1.018", "H -3.934 1.964 -1.110", "H -1.684 3.584 -1.460", "H -0.365 3.979 -0.559", "H 2.903 -3.109 1.287", "H 2.354 -1.803 -2.794", "H -2.922 1.170 -2.119", "H 2.481 1.173 -0.229", "H 1.034 -1.299 2.469", "H -1.013 -0.290 -1.522", "H -3.895 2.007 1.516", "H -1.575 -1.426 0.872"], "saddle 1": ["N 0.886 0.275 -2.905", "Hf -0.684 -0.588 -1.125", "N -2.165 -0.416 -3.036", "N -0.289 -2.616 -2.395", "N 1.115 -0.841 -0.031", "Hf -0.169 0.766 2.905", "N 1.838 -0.493 3.208", "N 1.476 2.032 1.754", "N -1.451 2.159 1.849", "O -1.074 1.393 -0.821", "O -0.286 1.233 4.708", "O -1.850 -1.501 0.057", "O -1.331 -0.858 2.648", "H 0.425 0.811 -3.645", "H 1.553 0.916 -2.468", "H -2.954 -1.065 -2.963", "H -1.726 -0.601 -3.942", "H 0.284 -3.260 -1.844", "H -1.155 -3.118 -2.610", "H 1.241 -1.601 0.636", "H 1.634 -1.384 3.671", "H 2.325 -0.723 2.337", "H 1.169 2.976 1.506", "H 2.385 2.128 2.214", "H -1.249 3.161 1.858", "H -2.458 2.072 2.012", "H -2.570 0.522 -3.098", "H -1.238 1.693 0.120", "H 1.642 1.534 0.873", "H 1.448 -0.437 -3.379", "H 0.198 -2.493 -3.287", "H 2.044 -0.530 -0.320", "H -1.528 -1.138 1.708", "H 2.514 -0.008 3.805"], "the products' complex": ["N 2.588 0.867 -1.703", "Hf 0.128 0.558 -1.197", "N 0.556 -1.513 -1.561", "N 0.029 0.906 -3.597", "N 0.258 2.957 -1.466", "Hf -1.098 -1.684 2.406", "N -2.886 -1.006 1.089", "N 1.039 -1.627 3.391", "N -1.020 0.432 2.891", "O 0.779 0.792 0.719", "O -1.934 -2.803 3.651", "O -1.752 0.478 -1.050", "O -0.361 -2.749 0.847", "H 2.958 1.781 -1.427", "H 2.858 0.733 -2.680", "H 1.507 -1.847 -1.726", "H -0.059 -2.089 -2.138", "H -0.326 0.058 -4.047", "H 0.928 1.108 -4.043", "H 0.414 3.413 -0.563", "H -3.575 -0.434 1.586", "H -2.522 -0.436 0.286", "H 1.453 -2.558 3.488", "H 1.688 -1.074 2.822", "H -1.812 1.055 2.725", "H -0.613 3.348 -1.838", "H -0.547 0.780 3.726", "H 0.153 0.748 1.492", "H 1.040 -1.206 4.325", "H 3.120 0.176 -1.166", "H -0.603 1.661 -3.874", "H 1.006 3.282 -2.085", "H 0.007 -2.311 0.031", "H -3.400 -1.795 0.689"]}, "run_times": ["search by a learned potential (OrbMol-v2) plus a model of solvation (34 atoms): 643 s on 32 vCPUs (Intel Xeon).", "convergence of saddles, with the descents to their ends, by B3LYP-D4 in C-PCM water, in PySCF (34 atoms): 1,586 s on 16 vCPUs (AMD EPYC).", "relaxation of the lowest candidates by B3LYP-D4 in C-PCM water, in PySCF, 4 runs (34 atoms): 400 to 1,027 s each on 16 vCPUs (AMD EPYC, Intel Xeon).", "search by a learned potential (OrbMol-v2) plus a model of solvation, 9 runs (12 to 34 atoms): 43 to 1,361 s each on 16 vCPUs (AMD EPYC, Intel Xeon).", "vibrations by B3LYP-D4 in C-PCM water, in PySCF, 3 runs (34 atoms): 1,368 to 1,564 s each on 32 vCPUs (AMD EPYC, Intel Xeon).", "def2-TZVPD single points in PySCF, in four functionals in SMD water, and in ωB97M-V also in C-PCM and a vacuum, 3 runs (34 atoms): 1,049 to 1,489 s each on 8 vCPUs (AMD EPYC).", "relaxation of the lowest candidates by B3LYP-D4 in C-PCM water, in PySCF (22 atoms): 542 s on 8 vCPUs (AMD EPYC).", "vibrations by B3LYP-D4 in C-PCM water, in PySCF (22 atoms): 564 s on 16 vCPUs (AMD EPYC).", "relaxation of the lowest candidates by B3LYP-D4 in C-PCM water, in PySCF, 5 runs (3 to 13 atoms): 17 to 235 s each on 4 vCPUs (AMD EPYC).", "vibrations by B3LYP-D4 in C-PCM water, in PySCF, 5 runs (3 to 13 atoms): 7 to 298 s each on 4 vCPUs (AMD EPYC, Intel Xeon).", "search by a learned potential (OrbMol-v2) plus a model of solvation (3 atoms): 10 s on 4 vCPUs (AMD EPYC).", "def2-TZVPD single points in PySCF, in four functionals in SMD water, and in ωB97M-V also in C-PCM and a vacuum, 6 runs (3 to 22 atoms): 18 to 666 s each on 4 vCPUs (AMD EPYC, Intel Xeon)."]}